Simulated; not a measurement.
{"series": "H as an interstitial at the grain boundaries of RuAl (CsCl type)", "what_changes": "the boundary", "about": "These values are gathered from the members' own records, and the series may have further members that aren't given here. A pair of members is compared in the methods that have both. The methods disagree on it if two put it in opposite orders, each by more than any stated margin, and it's otherwise too close to tell if one is within that margin. Signs are counted likewise. A percentage is null where the mean size is within the margin. Agreement between methods doesn't show that they're right.", "quantities": [{"quantity": "segregation energy, in eV: the guest's lowest form at the boundary less its lowest in the bulk, so negative where it's bound", "methods_and_checks": ["r²SCAN relaxations, from a learned potential's search, with the other methods as single points on those structures, scaled to their own lattices. They're at 0 K, with one guest in a small periodic cell. A guest is kept to its named sort of site, in the bulk too, though it may prefer another. In our tests on 6 cases in conducting compounds, twice the area moved the lowest segregation energy by 0.03 eV on average (3% of the mean size, and at most 0.05 eV), and the change in the work of separation by 0.02 eV on average (2% of the mean size, and at most 0.03 eV). Harder searches on other potentials found a form over 0.05 eV lower, in the bulk or at the boundary, in 1 of 20 random cases, and on the faces in 1 of 20. The wider cells were of NiAl, RuAl and TiN, the searches were in those, ZrN and TaN, and neither had a silicide or an antisite. An added guest in a conducting compound has many forms. Too few measurements could be compared to pass or fail our segregation energies in conducting compounds. Against the only one, a loosely measured free energy in NiAl, r²SCAN bound the guest too strongly, by 438% of the measured size."], "members": [{"member": "Σ3 (112)[1-10] symmetric tilt boundary", "note": "In r²SCAN, at the boundary, the cell without the guest is magnetic, which may be an artefact.", "r²SCAN": -0.28, "PBEsol": -0.35, "RPBE": -0.29}, {"member": "Σ5 (210)[001] symmetric tilt boundary", "r²SCAN": -0.41, "PBEsol": -0.46, "RPBE": -0.4}, {"member": "Σ5 (310)[001] symmetric tilt boundary", "r²SCAN": -0.46, "PBEsol": -0.49, "RPBE": -0.45}, {"member": "Σ7 (321)[-111] symmetric tilt boundary", "r²SCAN": -0.45, "PBEsol": -0.42, "RPBE": -0.4}, {"member": "Σ3 (111)[1-10] symmetric tilt boundary", "r²SCAN": -0.05, "PBEsol": -0.06, "RPBE": -0.05}, {"member": "Σ9 (221)[1-10] symmetric tilt boundary", "r²SCAN": -0.44, "PBEsol": -0.43, "RPBE": -0.39}], "agreement": {"margin": 0.05, "all methods": {"on_each_member's_sign": {"agree": 5, "disagree": 0, "too_close_to_tell": 1}, "on_each_pair's_order": {"agree": 9, "disagree": 0, "too_close_to_tell": 6}}, "PBEsol against r²SCAN": {"on_each_member's_sign": {"agree": 5, "disagree": 0, "too_close_to_tell": 1}, "on_each_pair's_order": {"agree": 9, "disagree": 0, "too_close_to_tell": 6}, "mean_difference": -0.02, "mean_absolute_difference_as_percent_of_the_mean_size": 9.6, "mean_absolute_difference_in_changes_between_members_as_percent_of_their_mean_size": 27.0}, "RPBE against r²SCAN": {"on_each_member's_sign": {"agree": 5, "disagree": 0, "too_close_to_tell": 1}, "on_each_pair's_order": {"agree": 9, "disagree": 0, "too_close_to_tell": 6}, "mean_difference": 0.0183, "mean_absolute_difference_as_percent_of_the_mean_size": 6.2, "mean_absolute_difference_in_changes_between_members_as_percent_of_their_mean_size": 17.4}}}, {"quantity": "change in the ideal work of separation, in eV for each guest, when the boundary is parted into two free faces, with the guest in its lowest form on or just under either face", "methods_and_checks": ["r²SCAN relaxations, from a learned potential's search, with the other methods as single points on those structures, scaled to their own lattices. They're at 0 K, with one guest in a small periodic cell. A guest is kept to its named sort of site, in the bulk too, though it may prefer another. In our tests on 6 cases in conducting compounds, twice the area moved the lowest segregation energy by 0.03 eV on average (3% of the mean size, and at most 0.05 eV), and the change in the work of separation by 0.02 eV on average (2% of the mean size, and at most 0.03 eV). Harder searches on other potentials found a form over 0.05 eV lower, in the bulk or at the boundary, in 1 of 20 random cases, and on the faces in 1 of 20. The wider cells were of NiAl, RuAl and TiN, the searches were in those, ZrN and TaN, and neither had a silicide or an antisite. An added guest in a conducting compound has many forms. Too few measurements could be compared to pass or fail our changes to cohesion in conducting compounds. r²SCAN had the right sign for 0 of 2 guests that mechanical tests find to strengthen NiAl's boundaries, or for 2 of 2 with the guest left where the cut finds it. No other compound was checked."], "members": [{"member": "Σ3 (112)[1-10] symmetric tilt boundary", "note": "In r²SCAN, at the boundary, the cell without the guest is magnetic, which may be an artefact. In r²SCAN, on the faces, the cell without the guest is magnetic, which may be an artefact.", "r²SCAN": -0.75, "PBEsol": -0.6, "RPBE": -0.68}, {"member": "Σ5 (210)[001] symmetric tilt boundary", "note": "In r²SCAN, on the faces, the cell without the guest is magnetic, which may be an artefact.", "r²SCAN": -0.74, "PBEsol": -0.73, "RPBE": -0.73}, {"member": "Σ5 (310)[001] symmetric tilt boundary", "note": "In r²SCAN, PBEsol and RPBE, on the faces, the cell without the guest is magnetic, and the guest can change its moments.", "r²SCAN": -0.66, "PBEsol": -0.65, "RPBE": -0.61}, {"member": "Σ7 (321)[-111] symmetric tilt boundary", "note": "In r²SCAN, on the faces, the cell without the guest is magnetic, which may be an artefact.", "r²SCAN": -0.61, "PBEsol": -0.62, "RPBE": -0.61}, {"member": "Σ3 (111)[1-10] symmetric tilt boundary", "note": "In r²SCAN, PBEsol and RPBE, on the faces, the cell without the guest is magnetic, and the guest can change its moments. So its faces are metastable, and the value of a guest that disturbs them is unsure by up to about 0.8 eV. ", "r²SCAN": -1.17, "PBEsol": -1.11, "RPBE": -1.1}, {"member": "Σ9 (221)[1-10] symmetric tilt boundary", "note": "In r²SCAN, PBEsol and RPBE, on the faces, the cell without the guest is magnetic, and the guest can change its moments. So its faces are metastable, and the value of a guest that disturbs them is unsure by up to about 0.4 eV.", "r²SCAN": -0.65, "PBEsol": -0.63, "RPBE": -0.66}], "agreement": {"margin": 0.05, "all methods": {"on_each_member's_sign": {"agree": 6, "disagree": 0}, "on_each_pair's_order": {"agree": 8, "disagree": 0, "too_close_to_tell": 7}}, "PBEsol against r²SCAN": {"on_each_member's_sign": {"agree": 6, "disagree": 0}, "on_each_pair's_order": {"agree": 8, "disagree": 0, "too_close_to_tell": 7}, "mean_difference": 0.04, "mean_absolute_difference_as_percent_of_the_mean_size": 5.7, "mean_absolute_difference_in_changes_between_members_as_percent_of_their_mean_size": 30.2}, "RPBE against r²SCAN": {"on_each_member's_sign": {"agree": 6, "disagree": 0}, "on_each_pair's_order": {"agree": 10, "disagree": 0, "too_close_to_tell": 5}, "mean_difference": 0.0317, "mean_absolute_difference_as_percent_of_the_mean_size": 4.6, "mean_absolute_difference_in_changes_between_members_as_percent_of_their_mean_size": 20.4}}}]}